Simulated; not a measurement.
{"series": "Binding of Cl⁻, to give Rh(III) with n × chloride, at a net charge of +3 − n", "what_changes": "the number of ligands, n", "about": "These values are gathered from the members' own records, and the series may have further members that aren't given here. A pair of members is compared in the methods that have both. The methods disagree on it if two put it in opposite orders, each by more than any stated margin, and it's otherwise too close to tell if one is within that margin. Signs are counted likewise. A percentage is null where the mean size is within the margin. Agreement between methods doesn't show that they're right.", "quantities": [{"quantity": "log₁₀ K of binding, with 12 outer waters", "methods_and_checks": ["Single points in def2-TZVPD and SMD water, with any CCSD(T) in a local approximation (DLPNO) and near its basis limit, on B3LYP-D4's structures and vibrations of the lowest forms that a learned potential proposed, at 25 °C. Any CCSD(T) has ωB97M-V's outer waters. All methods share their arrangements, which scatter by about 6 kJ/mol a solute, so small differences between members may be chance. Against 553 binding constants that were measured, or follow from measured constants, ωB97M-V's values with 12 outer waters were 2.5 powers of ten off on average (50% of their mean size), with a mean error of +1.8. The other methods' average misses were: PBE0-D3(BJ) 3.3, r²SCAN-D4 2.9, CCSD(T) 2.5 (on 131). Between like-charged cases that differ only in the ion or the ligand, the 2741 changes were off by 67% of their measured mean size, and 92% of the 1754 of a power of ten or more had the right sign. Within one oxidation state, the 2708 changes were off by 67% of their measured mean size, and 92% of the 1736 of a power of ten or more had the right sign. The check of ωB97M-V, whose marks were 2 powers of ten, 50% and 85%, was missed."], "members": [{"member": "n = 1", "note": "[Rh(H₂O)₆]³⁺ + Cl⁻ ⇌ [RhCl(H₂O)₅]²⁺ + H₂O.", "ωB97M-V": 2.6, "PBE0-D3(BJ)": 3.6, "r²SCAN-D4": 3.2, "CCSD(T)": 6.0}, {"member": "n = 2", "note": "[RhCl(H₂O)₅]²⁺ + Cl⁻ ⇌ [RhCl₂(H₂O)₄]⁺ + H₂O.", "ωB97M-V": 1.9, "PBE0-D3(BJ)": 1.7, "r²SCAN-D4": 1.5, "CCSD(T)": 4.2}, {"member": "n = 3", "note": "[RhCl₂(H₂O)₄]⁺ + Cl⁻ ⇌ [RhCl₃(H₂O)₃] + H₂O.", "ωB97M-V": 1.7, "PBE0-D3(BJ)": 2.6, "r²SCAN-D4": 2.1, "CCSD(T)": 3.1}, {"member": "n = 4", "note": "[RhCl₃(H₂O)₃] + Cl⁻ ⇌ [RhCl₄(H₂O)₂]⁻ + H₂O.", "ωB97M-V": -2.4, "PBE0-D3(BJ)": -2.6, "r²SCAN-D4": -3.4, "CCSD(T)": -0.5}, {"member": "n = 5", "note": "[RhCl₄(H₂O)₂]⁻ + Cl⁻ ⇌ [RhCl₅(H₂O)]²⁻ + H₂O.", "ωB97M-V": -1.9, "PBE0-D3(BJ)": -1.1, "r²SCAN-D4": -1.9, "CCSD(T)": -1.1}, {"member": "n = 6", "note": "[RhCl₅(H₂O)]²⁻ + Cl⁻ ⇌ [RhCl₆]³⁻ + H₂O.", "ωB97M-V": -5.0, "PBE0-D3(BJ)": -5.5, "r²SCAN-D4": -6.1}], "agreement": {"margin": 0.5, "all methods": {"on_each_member's_sign": {"agree": 5, "disagree": 0, "too_close_to_tell": 1}, "on_each_pair's_order": {"agree": 13, "disagree": 2}}, "PBE0-D3(BJ) against ωB97M-V": {"on_each_member's_sign": {"agree": 6, "disagree": 0}, "on_each_pair's_order": {"agree": 13, "disagree": 0, "too_close_to_tell": 2}, "mean_difference": 0.3, "mean_absolute_difference_as_percent_of_the_mean_size": 23.2, "mean_absolute_difference_in_changes_between_members_as_percent_of_their_mean_size": 21.7}, "r²SCAN-D4 against ωB97M-V": {"on_each_member's_sign": {"agree": 6, "disagree": 0}, "on_each_pair's_order": {"agree": 13, "disagree": 0, "too_close_to_tell": 2}, "mean_difference": -0.25, "mean_absolute_difference_as_percent_of_the_mean_size": 22.6, "mean_absolute_difference_in_changes_between_members_as_percent_of_their_mean_size": 24.0}, "CCSD(T) against ωB97M-V": {"on_each_member's_sign": {"agree": 4, "disagree": 0, "too_close_to_tell": 1}, "on_each_pair's_order": {"agree": 8, "disagree": 0, "too_close_to_tell": 2}, "mean_difference": 1.96, "mean_absolute_difference_as_percent_of_the_mean_size": 93.3, "mean_absolute_difference_in_changes_between_members_as_percent_of_their_mean_size": 44.2}}}, {"quantity": "log₁₀ K of binding, with no outer waters", "methods_and_checks": ["Single points in def2-TZVPD and SMD water, with any CCSD(T) in a local approximation (DLPNO) and near its basis limit, on B3LYP-D4's structures and vibrations of the lowest forms that a learned potential proposed, at 25 °C. Each species' form was chosen by ωB97M-V, allowing for outer waters, and so needn't be its lowest without them, or in another method. Against 553 binding constants that were measured, or follow from measured constants, ωB97M-V's values with no outer waters were 9.3 powers of ten off on average (185% of their mean size), with a mean error of +9.3. The other methods' average misses were: PBE0-D3(BJ) 10.0, r²SCAN-D4 10.1, LC-ωPBE-D3(BJ) 10.4, CCSD(T) 9.1 (on 188). Between like-charged cases that differ only in the ion or the ligand, the 2741 changes were off by 121% of their measured mean size, and 93% of the 1754 of a power of ten or more had the right sign. Within one oxidation state, the 2708 changes were off by 120% of their measured mean size, and 93% of the 1736 of a power of ten or more had the right sign. The check of ωB97M-V, whose marks were 2 powers of ten, 50% and 85%, was missed."], "members": [{"member": "n = 1", "note": "[Rh(H₂O)₆]³⁺ + Cl⁻ ⇌ [RhCl(H₂O)₅]²⁺ + H₂O.", "ωB97M-V": 16.3, "PBE0-D3(BJ)": 17.6, "r²SCAN-D4": 17.7, "LC-ωPBE-D3(BJ)": 16.8, "CCSD(T)": 19.6}, {"member": "n = 2", "note": "[RhCl(H₂O)₅]²⁺ + Cl⁻ ⇌ [RhCl₂(H₂O)₄]⁺ + H₂O.", "ωB97M-V": 13.4, "PBE0-D3(BJ)": 14.6, "r²SCAN-D4": 14.7, "LC-ωPBE-D3(BJ)": 13.9, "CCSD(T)": 15.8}, {"member": "n = 3", "note": "[RhCl₂(H₂O)₄]⁺ + Cl⁻ ⇌ [RhCl₃(H₂O)₃] + H₂O.", "ωB97M-V": 10.2, "PBE0-D3(BJ)": 11.2, "r²SCAN-D4": 11.2, "LC-ωPBE-D3(BJ)": 10.5, "CCSD(T)": 11.6}, {"member": "n = 4", "note": "[RhCl₃(H₂O)₃] + Cl⁻ ⇌ [RhCl₄(H₂O)₂]⁻ + H₂O.", "ωB97M-V": 7.7, "PBE0-D3(BJ)": 8.2, "r²SCAN-D4": 8.4, "LC-ωPBE-D3(BJ)": 7.7, "CCSD(T)": 9.5}, {"member": "n = 5", "note": "[RhCl₄(H₂O)₂]⁻ + Cl⁻ ⇌ [RhCl₅(H₂O)]²⁻ + H₂O.", "ωB97M-V": 2.8, "PBE0-D3(BJ)": 3.3, "r²SCAN-D4": 3.2, "LC-ωPBE-D3(BJ)": 2.8, "CCSD(T)": 3.6}, {"member": "n = 6", "note": "[RhCl₅(H₂O)]²⁻ + Cl⁻ ⇌ [RhCl₆]³⁻ + H₂O.", "ωB97M-V": -1.9, "PBE0-D3(BJ)": -1.9, "r²SCAN-D4": -2.0, "LC-ωPBE-D3(BJ)": -2.3}], "agreement": {"margin": 0.5, "all methods": {"on_each_member's_sign": {"agree": 6, "disagree": 0}, "on_each_pair's_order": {"agree": 15, "disagree": 0}}, "PBE0-D3(BJ) against ωB97M-V": {"on_each_member's_sign": {"agree": 6, "disagree": 0}, "on_each_pair's_order": {"agree": 15, "disagree": 0}, "mean_difference": 0.75, "mean_absolute_difference_as_percent_of_the_mean_size": 8.6, "mean_absolute_difference_in_changes_between_members_as_percent_of_their_mean_size": 7.3}, "r²SCAN-D4 against ωB97M-V": {"on_each_member's_sign": {"agree": 6, "disagree": 0}, "on_each_pair's_order": {"agree": 15, "disagree": 0}, "mean_difference": 0.783, "mean_absolute_difference_as_percent_of_the_mean_size": 9.4, "mean_absolute_difference_in_changes_between_members_as_percent_of_their_mean_size": 8.4}, "LC-ωPBE-D3(BJ) against ωB97M-V": {"on_each_member's_sign": {"agree": 6, "disagree": 0}, "on_each_pair's_order": {"agree": 15, "disagree": 0}, "mean_difference": 0.15, "mean_absolute_difference_as_percent_of_the_mean_size": 3.3, "mean_absolute_difference_in_changes_between_members_as_percent_of_their_mean_size": 5.0}, "CCSD(T) against ωB97M-V": {"on_each_member's_sign": {"agree": 5, "disagree": 0}, "on_each_pair's_order": {"agree": 10, "disagree": 0}, "mean_difference": 1.94, "mean_absolute_difference_as_percent_of_the_mean_size": 19.2, "mean_absolute_difference_in_changes_between_members_as_percent_of_their_mean_size": 18.3}}}, {"quantity": "the product's shortest bond from the centre to that ligand, in Å", "methods_and_checks": ["B3LYP-D4 in C-PCM water, with no outer waters. Each species' form was chosen by ωB97M-V, allowing for outer waters, and so needn't be its lowest without them, or in another method."], "members": [{"member": "n = 1", "note": "In [RhCl(H₂O)₅]²⁺.", "B3LYP-D4": 2.313}, {"member": "n = 2", "note": "In [RhCl₂(H₂O)₄]⁺.", "B3LYP-D4": 2.315}, {"member": "n = 3", "note": "In [RhCl₃(H₂O)₃].", "B3LYP-D4": 2.322}, {"member": "n = 4", "note": "In [RhCl₄(H₂O)₂]⁻.", "B3LYP-D4": 2.333}, {"member": "n = 5", "note": "In [RhCl₅(H₂O)]²⁻.", "B3LYP-D4": 2.344}, {"member": "n = 6", "note": "In [RhCl₆]³⁻.", "B3LYP-D4": 2.415}]}]}